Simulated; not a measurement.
{"formula": "BaCu5Ga7", "space_group": "Imm2", "property": "relaxed structure and formation energy", "method": {"name": "r²SCAN", "program": "dft", "known_error": "On alloys and other crystals with few anions or none in our tests, it missed measured formation enthalpies by 0.05 eV per atom and volumes by 1.5% on average. Its competing phases and elements may have used any of our builds. Put on one zero, their energies agreed within 0.13 meV per atom in nine of ten, but about one magnetic run in fifty ended in another state."}, "notes": ["A learned potential took the relaxation's first steps, and DFT finished it. No distortion of lower symmetry was looked for, except any that an order of spins or orbitals brings, so the crystal may be unstable against one.", "The hull is built from a list of measured and predicted phases of these elements, in the same method. Most of those were relaxed by a learned potential and then loosely by DFT, which in a few left the potential's cell as it was.", "In our tests the cohesive energies of 22 transition metals missed by 0.4 eV per atom on average, and a compound carries its elements' errors in proportion.", "The states at the Fermi level are averaged over about 0.1 eV.", "A label such as Cu1 counts that element's sites, in the structure's order.", "The formation energy is relative to bcc Ba, fcc Cu and α-Ga.", "Our list of phases has no other structure of this formula, so none was compared."], "values": {"formation_energy_eV_per_atom": -0.153, "energy_above_hull_meV_per_atom": 116, "cohesive_energy_eV_per_atom": 3.34, "band_gap_eV": 0.0, "states_at_fermi_level_per_eV_per_atom": 0.27, "unenhanced_sommerfeld_coefficient_mJ_per_K2_per_mol_of_atoms": 0.64, "density_g_per_cm3": 7.56, "volume_Å3_per_atom": 15.93, "magnetic_order": "none", "dimensions_of_bonding": 3, "is_polar": true, "nearest_neighbours_Å": {"Cu–Ga": 2.54, "Ga–Ga": 2.63, "Ba–Ga": 3.13}, "neighbours": {"Ba": "10 Ga at 3.13 to 3.37 Å and 10 Cu (2 at 3.35 and 8 at 3.42 Å)", "Cu1": "6 Ga (2 at 2.59, 2 at 2.77 and 2 at 2.89 Å), 4 Cu at 2.60 Å and 2 Ba at 3.35 Å [distorted icosahedron]", "Cu2": "7 Ga at 2.54 to 2.83 Å, 3 Cu (1 at 2.57 and 2 at 2.60 Å) and 2 Ba at 3.42 Å [icosahedron]", "Ga1": "9 Ga (5 at 2.63 to 2.77 and 4 at 3.23 Å), 4 Cu at 2.77 Å and 1 Ba at 3.15 Å", "Ga2": "7 Ga (1 at 2.63, 2 at 2.83 and 4 at 3.15 Å), 6 Cu (4 at 2.73 and 2 at 2.77 Å) and 1 Ba at 3.13 Å", "Ga3": "4 Cu at 2.59 Å, 6 Ga (2 at 2.74, 2 at 2.77 and 2 at 3.01 Å) and 2 Ba at 3.37 Å [distorted icosahedron]", "Ga4": "5 Cu (2 at 2.54, 2 at 2.63 and 1 at 2.89 Å), 5 Ga (1 at 2.76, 3 at 2.83 and 1 at 3.01 Å) and 2 Ba at 3.29 Å", "Ga5": "5 Cu (1 at 2.59, 2 at 2.64 and 2 at 2.83 Å), 8 Ga at 2.66 to 3.23 Å and 1 Ba at 3.17 Å"}, "lowest_mixture_of_other_formulas": [{"formula": "Cu10Ga7", "space_group": "C2/m", "share_of_atoms": 0.398, "formation_energy_eV_per_atom": -0.121, "structure_is_by_analogy": true}, {"formula": "BaGa4", "space_group": "I4/mmm", "share_of_atoms": 0.385, "formation_energy_eV_per_atom": -0.509, "structure_is_from": "the Materials Project"}, {"formula": "Cu9Ga4", "space_group": "P-43m", "share_of_atoms": 0.217, "formation_energy_eV_per_atom": -0.118, "structure_is_from": "the Materials Project"}], "energy_above_that_mixture_meV_per_atom": 116}, "structure": {"cell": {"a": 5.172, "b": 8.993, "c": 8.902}, "sites": [["Ba", "2a", 0, 0, 0], ["Cu", "2b", 0, 0.5, 0.2615], ["Cu", "8e", 0.2482, 0.2495, 0.7486], ["Ga", "2a", 0, 0, 0.3537], ["Ga", "2a", 0, 0, 0.6489], ["Ga", "2b", 0, 0.5, 0.7426], ["Ga", "4d", 0, 0.274, 0.4925], ["Ga", "4d", 0, 0.3523, 0.012]], "relaxed_in": "r²SCAN", "before_relaxation": {"source": "a calculated one from the Alexandria database", "space_group": "Imm2", "cell": {"a": 5.197, "b": 9.167, "c": 9.051}, "sites": [["Ba", "2a", 0, 0, 0], ["Cu", "2b", 0, 0.5, 0.2618], ["Cu", "8e", 0.2481, 0.2487, 0.7476], ["Ga", "2a", 0, 0, 0.3549], ["Ga", "2a", 0, 0, 0.6509], ["Ga", "2b", 0, 0.5, 0.7398], ["Ga", "4d", 0, 0.277, 0.4913], ["Ga", "4d", 0, 0.3522, 0.0113]]}}, "notes_on_the_results": {"notes": ["No lower state came from starting with parallel spins."]}, "run_times": {"relaxation_and_ground_state": ["The learned potential PET-MAD, first guess at the structure, which DFT may not use (13 atoms): 11 s on 4 vCPUs (AMD EPYC).", "r²SCAN single point, 4 runs (13 atoms): from 29 s (160 k-points, spin-polarised, light settings) to 45 s (45 k-points, spin-polarised) on 4 vCPUs, summing to 2.3 min.", "r²SCAN single point (13 atoms, 500 k-points): 20 s on 16 vCPUs (Intel Xeon).", "r²SCAN relaxation (13 atoms, 180 k-points, 5 steps): 20 s on 16 vCPUs (Intel Xeon).", "r²SCAN single point with band energies (13 atoms, 256 k-points, bands at 228 k-points): 42 s on 16 vCPUs (Intel Xeon).", "Together these used 32 vCPU-minutes."]}}